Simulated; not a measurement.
{"formula": "SrSnO3", "space_group": "Pnma", "property": "point defect", "of": {"defect": "O vacancy", "site": ["O", "4c", 0.4865, 0.25, 0.5673]}, "method": {"name": "HSE06 supercell at one k-point, with the atoms held where r²SCAN left them after a search in PBEsol, and corrected for its size", "program": "VASP 6.6.1, with our DFT code for the band gap and the permittivities, and pydefect 0.10.1 for the correction", "known_error": "Seven anion vacancies' levels were 0.5 eV from measured ones on average."}, "notes": ["VASP then ran HSE06 on three of the defect's structures and on the perfect cell, with the atoms held. Those are the states that were stable in r²SCAN or might become so, and the hybrid hasn't tested any other charge. The valence-band top is the perfect cell's highest level, moved by r²SCAN's step from its k-point to the true top, and the gap of 3.5 eV is HSE06's by our DFT code. These values leave out spin–orbit coupling, which hardly changes the ground state's gap.", "The remaining notes are on the crystal's structure and ground state.", "The gap in r²SCAN is typically 20 to 30% too narrow, by our tests."], "caution": "Some of these results are doubtful; see the notes after them.", "structure": {"cell": {"a": 5.73, "b": 8.087, "c": 5.721}, "sites": [["Sr", "4c", 0.0268, 0.25, 0.4944], ["Sn", "4a", 0, 0, 0], ["O", "4c", 0.4865, 0.25, 0.5673], ["O", "8d", 0.2178, 0.5354, 0.7174]], "relaxed_in": "r²SCAN", "starting_structure": "a measured one from the Crystallography Open Database"}, "values": {"host_band_gap_eV": 3.53, "stable_charges": [2, 1, 0], "further_charges_may_be_stable": true, "transition_levels": [{"charges": "+2/+1", "above_valence_band_eV": 2.6, "below_conduction_band_eV": 0.93}, {"charges": "+1/0", "above_valence_band_eV": 2.71, "below_conduction_band_eV": 0.82}]}, "ground_state": {"method": "r²SCAN", "program": "our DFT code", "energy_above_hull_meV_per_atom": 0, "magnetic_order": "none"}, "notes_on_the_results": {"notes": ["Charges from +2 to 0 were calculated, in a supercell of 80 atoms whose images lie 11.4 Å apart. There, at one mean-value k-point, away from Γ, VASP relaxed seven defect structures with PBEsol, and then, with r²SCAN, the best at each charge that the defect held. A relaxation stops, often at its first step in the second functional, once it is predicted to gain under 4 meV more in the first or 8 meV in the second, and that gain is counted. One that runs out of steps may have up to 50 meV left. The size correction (after Kumagai and Oba) uses a static permittivity of 14.5 to 17.0 by axis. Of two sites it is on the one that is lowest at a charge of +2, by 0.00 eV in PBEsol. Its other charges were started only there, and on another site its levels may differ.", "As the Fermi level rises through the gap, the defect's charge goes from +2 to +1, then 0. (+2/+1) lies 2.60 eV above the valence-band top and 0.93 eV below the conduction-band bottom. (+1/0) lies 2.71 eV above the valence-band top and 0.82 eV below the conduction-band bottom. No negative state was found to be stable in the gap.", "Counting from the valence-band top, the study from r²SCAN's energies, in the same gap, has (+2/+1) at 2.51 eV; (+1/0) at 2.71 eV.", "At a charge of +2, its 2 nearest Sn (at first 2.06 Å away) move about 0.2 Å outwards. At a charge of +1, with one unpaired electron and 37% of the atoms' spin on two Sn and one O, its 2 nearest Sn (at first 2.06 Å away) move about 0.05 Å outwards. At a charge of 0, its 2 nearest Sn (at first 2.06 Å away) move about 0.15 Å inwards.", "No run was made at a negative charge, since the search stops where PBEsol shows no level of the defect's own for more electrons, so such a state isn't ruled out.", "The charge +1 is stable by only 0.05 eV, which is within this method's error, so it may not be stable at all. HSE06 often makes so wide a gap too narrow, by a few tenths of an eV or, in the widest, by over 2 eV, so levels may lie further from one edge or both than is given, and one just inside the true gap may be missed."]}, "run_times": {"this_property": ["Our DFT code, r²SCAN single point (20 atoms, 36 k-points): 25 s on 4 vCPUs (Intel Xeon Platinum 8259CL).", "Our DFT code, HSE06 single point (20 atoms, 32 k-points): 49 s on 16 vCPUs (AMD EPYC).", "Our DFT code, r²SCAN single point with band energies (20 atoms, 64 k-points, bands at 4 k-points): 11 s on 16 vCPUs (AMD EPYC).", "Our DFT code, r²SCAN DFPT Γ-point phonons, permittivity and Born charges with their ground state (20 atoms, 72 k-points, further k-points of its own for the field's response): 73 s on 16 vCPUs (Intel Xeon).", "pydefect, finite-size charge corrections, 9 runs: 2 to 4 s each on 4 vCPUs, summing to 22 s.", "Its runs, timed or not, include those on the perfect crystal, and the semilocal search for the defect's structures."]}}